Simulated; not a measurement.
{"formula": "AgAu4Sb", "space_group": "Cmmm", "property": "Mössbauer parameters", "of": {"nucleus": "197Au"}, "method": {"name": "r²SCAN", "program": "dft", "known_error": "Those of linear gold(I) were 11 to 38% too small, and those of square-planar gold(III) up to 1.9 mm/s off, most of all where the measured one is near zero."}, "notes": ["Spin–orbit coupling is left out, which can move the gradients at and beside Au and Sb. In our tests it moved some heavy elements' by next to nothing, and Bi's in Bi₂Se₃ by over half.", "Where the asymmetry is near 1, the signs and Vzz's axis say little."], "values": {"sites": {"Au1": {"isomer_shift_mm_per_s": null, "quadrupole_splitting_mm_per_s": 0.98, "Vzz_1e21_V_per_m2": 8.26, "asymmetry": 0.85, "Vzz_axis": "along c"}, "Au2": {"isomer_shift_mm_per_s": null, "quadrupole_splitting_mm_per_s": 0.88, "Vzz_1e21_V_per_m2": 7.89, "asymmetry": 0.53, "Vzz_axis": "along a"}}}, "structure": {"cell": {"a": 5.048, "b": 8.946, "c": 5.015}, "sites": [["Ag", "2a", 0, 0, 0], ["Au", "4i", 0, 0.3281, 0], ["Au", "4j", 0, 0.1642, 0.5], ["Sb", "2c", 0.5, 0, 0.5]], "relaxed_in": "r²SCAN", "starting_structure": "a calculated one from the Alexandria database"}, "ground_state": {"method": "r²SCAN", "program": "dft", "energy_above_hull_meV_per_atom": 105, "magnetic_order": "none"}, "notes_on_the_results": {"notes": ["The parameters are for atoms at rest. Velocities are for the γ ray of 77.3 keV. The splitting has the sign of eQVzz, for the ground level's tabulated quadrupole moment Q of +547 mb (Stone, IAEA, INDC(NDS)-0833, 2021). A site's number counts its element's sites in the structure's order.", "At Au1 the isomer shift comes out as +0.62 mm/s.", "At Au2 the isomer shift comes out as +0.50 mm/s.", "By Löwdin's projections in the DFT code, Au1's d orbitals hold 9.76 electrons, and dxy + dx²−y² − (dxz + dyz)/2 − dz² is +0.04, with z along the axis of Vzz; Au2's d orbitals hold 9.74 electrons, and dxy + dx²−y² − (dxz + dyz)/2 − dz² is +0.03, with z along the axis of Vzz. These counts move charge from anions to cations, so they compare only between sites with like neighbours, and to about 0.03 electron. A positive imbalance makes Vzz more positive, but uneven p orbitals, which aren't counted, often outweigh it.", "The isomer shift is against a source in Pt, from the density at the nucleus by a straight line that is fitted to the measured shifts of 12 sites. It misses those by nearly a fifth of their range, so the shift isn't given as a value."]}, "run_times": {"this_property": ["r²SCAN single point with electric field gradients (6 atoms, 3,584 k-points): 68 s on 4 vCPUs (Intel Xeon).", "r²SCAN single point with electric field gradients on a coarser k-mesh as a check (6 atoms, 1,800 k-points): 26 s on 4 vCPUs (AMD EPYC).", "r²SCAN single point (6 atoms, 800 k-points): 26 s on 4 vCPUs (AMD EPYC).", "Together these used 8.0 vCPU-minutes."]}}